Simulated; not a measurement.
{"formula": "Ba2CoUO6", "space_group": "Fm-3m", "property": "orbital make-up of the electronic states", "method": {"name": "r²SCAN+U (U = 2.3 eV on Co and 1 eV on uranium), with Löwdin's projections of the states", "program": "dft", "known_error": "We haven't tested it with a U on an f shell, and without a U another choice of orbitals often changes a share by 10 to 60% of itself, and typically moves a centre by 0.1 eV, or by 0.3 for an early metal's d and 0.7 for a metal's p."}, "notes": ["The DFT code projects the states on free atoms' orbitals, made orthogonal by Löwdin's method, and our own script averages over energy, so counts and shares are approximate.", "A shell's centre is the mean energy of the middle 80% of its filled states, over all its element's atoms, and its marks are the means around their 10% and 90% points. Its count includes its share of the bonds, so a formally empty shell has one too.", "What a shell has below the lowest energy that is counted, as in the 2s bands of N, O and F, is left out, so its count can be short.", "Energies are from the valence-band top, and states are counted down to −12 eV, or −17 for Ba 5p. A shell may have gaps between its marks, so its centre is a mean and needn't be a level. Weight in a distant band can pull a mark far out, and the centre too.", "The U lowers the filled states of the shell that it acts on and raises the empty ones, so these figures depend on its size.", "In reality the 5f states of U are much changed by spin–orbit coupling and by correlation, which are left out, so their figures are only a rough guide.", "The shares of the highest filled and the lowest empty state are means over any states that are degenerate with them. Those within 0.3 eV can differ, since a flatter band nearby can outweigh that state.", "The rest of the states lies in shells that aren't named, such as most elements' outer s, or in no orbital, as between the atoms. Most metals' empty p shells aren't projected on, so their neighbours' counts and shares take in part of that weight.", "The empty d shell of Ba is projected on for the shares, and not for the counts.", "The d shells of Ba and U are wide enough to take in part of the neighbours' states, so their weight in the filled states can be too high.", "These states are calculated without spin–orbit coupling, which would split Ba 5p.", "The remaining notes are on the crystal's structure and ground state.", "In our tests on oxides, the gap in r²SCAN with a U missed measured ones by 0.5 eV on average, and was about as often too wide as too narrow.", "With spin–orbit coupling a gap in r²SCAN+U is usually too narrow, so it needn't be nearer the real one than the gap without.", "r²SCAN+U can choose the wrong magnetic order, or give one to a crystal that really has none."], "caution": "The crystal's structure or ground state is in some doubt; see the notes after the results.", "structure": {"cell": {"a": 8.395}, "sites": [["Ba", "8c", 0.25, 0.25, 0.25], ["Co", "4a", 0, 0, 0], ["U", "4b", 0.5, 0.5, 0.5], ["O", "24e", 0.252, 0, 0]], "relaxed_in": "r²SCAN+U (U = 2.3 eV on Co and 1 eV on uranium)", "starting_structure": "a calculated one from the Materials Project"}, "values": {"filled_shells": {"Ba 5p": {"electrons_per_atom": 5.9, "centre_eV": -11.6, "lower_mark_eV": -11.8, "upper_mark_eV": -10.8}, "Co 3d": {"electrons_per_atom": 7.1, "centre_eV": -2.68, "lower_mark_eV": -5.0, "upper_mark_eV": -0.4}, "U 6d": {"electrons_per_atom": 1.9, "centre_eV": -3.82, "lower_mark_eV": -7.5, "upper_mark_eV": -2.7}, "U 5f": {"electrons_per_atom": 2.5, "centre_eV": -2.52, "lower_mark_eV": -3.7, "upper_mark_eV": -0.8}, "O 2p": {"electrons_per_atom": 4.9, "centre_eV": -2.67, "lower_mark_eV": -4.5, "upper_mark_eV": -1.1}}, "shares_within_0.3_eV_of_the_valence_band_top_percent": {"O 2p": 47, "Co 3d": 36, "U 5f": 10, "Ba 5d": 1, "the rest": 5}, "shares_within_0.3_eV_of_the_conduction_band_bottom_percent": {"U 5f": 98, "Ba 5d": 1, "the rest": 1}, "shares_of_the_highest_filled_state_percent": {"O 2p": 54, "Co 3d": 27, "U 5f": 13, "the rest": 6}, "shares_of_the_lowest_empty_state_percent": {"U 5f": 98, "Ba 5d": 1, "the rest": 1}}, "ground_state": {"method": "r²SCAN+U", "program": "dft", "energy_above_hull_meV_per_atom": 0, "magnetic_order": "antiferromagnetic"}, "notes_on_the_results": {"notes": ["The highest energy at which Ba 5p holds most of the states is −11.34 eV, and the next band begins 5.75 eV above that.", "The remaining notes are on the crystal's structure and ground state.", "The electrons with a U may settle in several states, and this is the lowest that a search found in this cell."]}, "run_times": {"this_property": ["r²SCAN+U single point with density of states, 2 runs (20 atoms, 75 k-points, 700-point k-mesh for the density of states, spin-polarised): 1.8 to 2.9 min each on 16 vCPUs.", "Of these, the runs added for the analysis of the shells (methods run: r²SCAN+U) used 46 vCPU-minutes.", "Of these, the runs added for the analysis of the band edges (methods run: r²SCAN+U) used 29 vCPU-minutes.", "A calculation may also rest on runs that weren't added for it."]}}